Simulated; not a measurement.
{"subject": "Segregation of Si in place of Al to the Σ3 (112)[1-10] symmetric tilt boundary of RuAl (CsCl type)", "series": ["Guests in place of Al at the Σ3 (112)[1-10] symmetric tilt boundary of RuAl (CsCl type), in which the guest changes", "Si in place of Al at the grain boundaries of RuAl (CsCl type), in which the boundary changes"], "method": "Plane-wave PAW r²SCAN, at a cutoff of 450 eV, with no spin–orbit coupling, zero-point energy or entropy. The periodic cell has 176 sites and one guest for every 0.87 nm² of the boundary, 9.9 Å from its images. Its size is fixed, and its second boundary, whose atoms are held, is 13.5 Å away. The learned potential PET-MAD proposed forms at the boundary from 30 starts. r²SCAN relaxed 3 of those forms, mostly the likeliest to be lowest. The perfect crystal, in a cell of 128 sites, was searched likewise. Throughout, the perfect crystal included, the guest replaces one Al atom. It may prefer another sort of site, which isn't compared here. A guest beside a vacancy wasn't tried, and a large one may lie lower there. Relaxations ran to 0.015 eV/Å, looser than the program's default, on 4 k-points with a Gaussian smearing of 0.25 eV. Each energy is a single point on 24 k-points, at a smearing of 0.15 eV, with a search for lower electronic states, extrapolated to no smearing. In those the program solves a few k-points and interpolates to the rest, which isn't its default, and the search's trials take a coarser mesh. The other cells' meshes are about as dense. The other methods are such single points on r²SCAN's lowest structures, scaled to their own volume of RuAl: PBEsol (360 eV, lengths × 0.9975) and RPBE (360 eV, lengths × 1.0131). Neighbours are an element's atoms up to 1.25 times as far as its nearest. A segregation energy is a form's energy less that of the guest's lowest form in the perfect crystal, so a negative one means that the boundary binds it. Whether the guest would dissolve or precipitate isn't tested.", "known_errors": "In our tests on 6 cases in conducting compounds, twice the area moved the lowest segregation energy by 0.03 eV on average (3% of the mean size, and at most 0.05 eV), and the change in the work of separation by 0.02 eV on average (2% of the mean size, and at most 0.03 eV). Harder searches on other potentials found a form over 0.05 eV lower, in the bulk or at the boundary, in 1 of 20 random cases, and on the faces in 1 of 20. The wider cells were of NiAl, RuAl and TiN, the searches were in those, ZrN and TaN, and neither had a silicide or an antisite.", "lab_check": "Too few measurements could be compared to pass or fail our segregation energies in conducting compounds. Against the only one, a loosely measured free energy in NiAl, r²SCAN bound the guest too strongly, by 438% of the measured size.", "clean_boundary": {"method": "r²SCAN", "crystal": "CsCl type", "sigma": 3, "disorientation_deg": 60.0, "energy_J_m2": 0.633, "excess_volume_A": 0.14, "work_of_separation_J_m2": 4.86, "roomiest_hole_radius_A": 1.87, "roomiest_hole_radius_in_the_bulk_A": 1.67, "repeat_in_coincidence_cells": 1, "found_by": "A search of 1,492 trials on interatomic potentials, ranked by the learned PET-MAD, varied the grains' slide, the boundary's number of atoms and its repeat, at the crystal's composition. r²SCAN relaxed the lowest candidates, and this is the lowest of those that ended soundly, or the simplest that ties with it."}, "doubts": ["Some of these results are doubtful; see the notes after them."], "in_the_perfect_crystal": [{"form": "in place of Al", "r²SCAN": {"site_without_the_guest": {"neighbours": "8 Ru at a mean 2.58 Å and 6 Al at a mean 2.98 Å", "Voronoi_volume_A3": 13.3}, "guest_to_neighbours_A": {"Ru": [2.52, 2.52, 2.52, 2.53, 2.53, 2.53, 2.53, 2.53], "Al": [3.02, 3.02, 3.02, 3.02, 3.02, 3.02]}, "guest_Voronoi_volume_A3": 12.7, "largest_move_of_the_host_A": 0.06, "guest_Bader_charge_e": 0.58}}], "at_the_boundary": [{"form": "in place of Al, 2.5 Å from the plane (the tightest site)", "such_places_per_nm2": 9.18, "r²SCAN": {"site_without_the_guest": {"neighbours": "8 Ru at a mean 2.59 Å and 6 Al at a mean 3.00 Å", "Voronoi_volume_A3": 13.4}, "guest_to_neighbours_A": {"Ru": [2.5, 2.5, 2.51, 2.52, 2.53, 2.54, 2.54, 2.58], "Al": [2.96, 2.98, 2.98, 3.06, 3.06, 3.19]}, "guest_Voronoi_volume_A3": 12.8, "largest_move_of_the_host_A": 0.09, "guest_Bader_charge_e": 0.58, "segregation_energy_eV": 0.09}}, {"form": "in place of Al, 1.4 Å from the plane", "such_places_per_nm2": 9.18, "r²SCAN": {"site_without_the_guest": {"neighbours": "7 Ru at a mean 2.59 Å and 6 Al at a mean 2.92 Å", "Voronoi_volume_A3": 13.7}, "guest_to_neighbours_A": {"Ru": [2.44, 2.47, 2.47, 2.48, 2.56, 2.63, 2.63], "Al": [2.73, 2.94, 2.94, 2.95, 3.07, 3.08]}, "guest_Voronoi_volume_A3": 13.1, "largest_move_of_the_host_A": 0.09, "guest_Bader_charge_e": 0.41, "segregation_energy_eV": 0.14}}, {"form": "in place of Al, on the plane (the roomiest site)", "such_places_per_nm2": 4.59, "r²SCAN": {"site_without_the_guest": {"neighbours": "8 Ru at a mean 2.61 Å and 6 Al at a mean 3.04 Å", "Voronoi_volume_A3": 13.8}, "guest_to_neighbours_A": {"Ru": [2.5, 2.51, 2.51, 2.52, 2.59, 2.59, 2.6, 2.6], "Al": [3.04, 3.04, 3.04, 3.05, 3.12, 3.13]}, "guest_Voronoi_volume_A3": 13.3, "largest_move_of_the_host_A": 0.1, "guest_Bader_charge_e": 0.52, "segregation_energy_eV": 0.26}}], "lowest_form": {"segregation_energy_eV": {"r²SCAN": 0.09, "PBEsol": 0.07, "RPBE": 0.07}, "agreement": "The methods agree on the sign. In r²SCAN, PBEsol and RPBE the guest prefers the bulk. They span 0.02 eV, or 22% of the largest."}, "cohesion": {"method": "The cell is parted at the weakest cut that was found for the clean boundary (others may be as weak) by 13 Å of vacuum, with a dipole correction, and relaxed. The change in the work of separation is the guest's energy on the faces less that in its lowest form at the boundary (Rice and Wang's measure), so a positive one strengthens it and a negative one embrittles it. This is ideal brittle parting, with no plasticity, and it matters only as far as the guest gathers there. r²SCAN relaxed 3 of the potential's forms on the faces.", "lab_check": "Too few measurements could be compared to pass or fail our changes to cohesion in conducting compounds. r²SCAN had the right sign for 0 of 2 guests that mechanical tests find to strengthen NiAl's boundaries, or for 2 of 2 with the guest left where the cut finds it. No other compound was checked.", "doubts": ["Some of these results are doubtful; see the notes after them."], "with_the_guest_in_its_lowest_form_on_or_just_under_either_face": {"form": "in place of Al, 0.2 Å beneath the outermost plane of a face that ends in Al and Ru", "r²SCAN": {"site_without_the_guest": {"neighbours": "5 Ru at a mean 2.56 Å and 3 Al at a mean 2.91 Å"}, "guest_to_neighbours_A": {"Ru": [2.37, 2.45, 2.45, 2.47, 2.52], "Al": [2.85, 2.85, 2.86]}, "largest_move_of_the_host_A": 0.2, "guest_Bader_charge_e": 0.42, "change_in_work_function_eV": -0.02, "segregation_energy_eV": -0.1}, "change_in_work_of_separation_eV_per_guest": {"r²SCAN": -0.19, "PBEsol": -0.09, "RPBE": -0.23}, "at_this_coverage": {"r²SCAN": {"J_m2": -0.03, "percent_of_the_clean_work": -0.7}}, "agreement": "The methods agree on the sign. In r²SCAN, PBEsol and RPBE it lowers the work of separation of the boundary. They span 0.14 eV, or 61% of the largest."}, "with_the_guest_left_where_that_cut_finds_it": "That cut misses the guest, which stays 2.5 Å under a face.", "notes_on_the_results": {"doubts": ["In r²SCAN, on the faces, the cell without the guest is magnetic, which may be an artefact."]}}, "structure": {"about": "The lowest form at the boundary, relaxed in r²SCAN, in Å, from the guest outwards. The boundary is normal to z.", "cell": [[8.437, 5.167, 0.0], [-8.437, 5.167, 0.0], [0.0, 0.0, 27.069]], "atoms": "Si 0.00 0.00 0.00; Ru 2.06 0.79 -1.18; Ru -2.07 0.79 -1.18; Ru 0.00 -0.90 -2.35; Ru 0.00 2.52 0.07; Ru 2.04 -0.86 1.23; Ru 0.00 -2.54 0.07; Ru -2.05 -0.86 1.23; Ru 0.00 0.71 2.48; Al 0.00 1.70 -2.42; Al 2.13 1.71 1.19; Al -2.13 1.71 1.19; Al -2.14 -1.81 -1.23; Al 2.14 -1.81 -1.23; Al 0.00 -1.89 2.56; Al 0.00 3.29 2.52; Al -2.10 3.37 -1.21; Al 2.10 3.37 -1.21; Al 2.10 -0.07 -3.63; Al -2.11 -0.07 -3.63; Al 4.21 -0.02 0.01; Al -4.21 -0.02 0.01; Al 0.00 -3.48 -2.39; Al 2.10 -3.47 1.17; Al -2.10 -3.47 1.17; Ru 2.10 -0.90 3.78; Ru -2.11 -0.90 3.78; Al -2.11 1.65 3.89; Al 2.11 1.65 3.89; Ru 0.00 4.26 -2.39; Ru -2.11 2.51 -3.63; Ru 2.11 2.51 -3.63; Ru 0.00 0.81 -4.83; Ru 4.22 -0.91 -2.40; Ru -4.22 2.57 0.07; Ru -4.22 -0.91 -2.40; Ru 4.22 2.57 0.07; Ru 4.21 0.73 2.52; Ru -4.22 0.73 2.52; Ru 2.11 -2.65 -3.64; Ru -2.11 -2.65 -3.64; Al 0.00 -0.04 5.03; Ru 0.00 -4.44 2.52; Al 4.21 1.68 -2.38; Al -4.21 1.68 -2.38; Al 0.00 -1.76 -4.82; Al 0.00 5.15 0.01; Al 4.19 -1.86 2.52; Al -4.20 -1.86 2.52; Ru 0.00 2.55 4.97; Ru 0.00 -2.62 5.00; Al 2.11 -3.51 3.89; Al -2.11 -3.51 3.89; Al 0.00 3.40 -4.83; Ru 4.22 0.82 -4.83; Ru -4.22 0.82 -4.83; Ru 2.11 -0.93 -6.07; Ru -2.11 -0.93 -6.07; Ru 6.33 0.80 -1.20; Ru -6.33 0.80 -1.20; Ru 0.00 -4.35 -4.83; Ru 6.33 -0.87 1.27; Ru -6.33 -0.87 1.27; Al 4.21 -0.03 5.04; Al -4.22 -0.03 5.04; Al 2.11 1.65 -6.08; Al -2.11 1.65 -6.08; Al 4.22 -1.76 -4.83; Al -4.22 -1.76 -4.83; Ru 2.10 0.78 6.27; Ru -2.11 0.78 6.27; Al -2.11 -1.81 6.27; Al 2.11 -1.81 6.27; Ru -4.22 2.56 4.98; Ru 4.22 2.56 4.98; Al 0.00 5.13 5.04; Al 0.00 -0.05 -7.26; Al 6.33 -0.07 -3.64; Al -6.33 -0.07 -3.64; Al 2.11 -3.52 -6.08; Al -2.11 -3.52 -6.08; Al -2.11 3.35 6.27; Al 2.11 3.35 6.27; Ru 6.32 -0.91 3.79; Ru -6.33 -0.91 3.79; Ru 0.00 -0.93 7.46; Al 0.00 1.66 7.45; Ru 0.00 2.53 -7.26; Ru 0.00 -2.64 -7.26; Al 0.00 -3.51 7.45; Al 4.22 -0.05 -7.25; Al -4.22 -0.05 -7.25; Ru 0.00 4.24 7.46; Ru -4.22 -0.93 7.46; Ru 4.22 -0.93 7.46; Al 4.22 1.66 7.45; Al -4.22 1.66 7.45; Ru 4.22 2.53 -7.26; Ru -4.22 2.53 -7.26; Ru 6.33 -0.93 -6.07; Ru -6.33 -0.93 -6.07; Ru 2.11 0.75 -8.54; Ru -2.11 0.75 -8.54; Al 0.00 5.12 -7.25; Al 2.11 -1.83 -8.48; Al -2.11 -1.82 -8.48; Ru 6.33 0.78 6.26; Ru -6.33 0.78 6.26; Al -2.11 -0.09 8.70; Al 2.11 -0.09 8.70; Ru 2.11 2.50 8.70; Ru -2.11 2.50 8.70; Ru 2.11 -2.67 8.69; Ru -2.11 -2.67 8.69; Al 2.11 3.34 -8.48; Al -2.11 3.34 -8.48; Al 0.00 1.64 -9.64; Ru 0.00 -0.96 -9.75; Ru 0.00 0.80 9.89; Al 0.00 -1.78 9.89; Al 0.00 -3.52 -9.64; Al 0.00 3.39 9.89; Ru 0.00 4.21 -9.75; Al 4.22 1.64 -9.64; Al -4.22 1.64 -9.64; Ru 6.33 0.75 -8.54; Ru -6.33 0.75 -8.54; Ru 4.22 -0.96 -9.75; Ru -4.22 -0.96 -9.75; Al -6.33 -0.09 8.70; Al 6.33 -0.09 8.70; Ru 4.22 0.80 9.89; Ru -4.22 0.80 9.89; Ru 0.00 -4.36 9.90; Al 4.22 -1.78 9.89; Al -4.22 -1.78 9.89; Al 2.11 0.02 -11.00; Al -2.11 0.02 -11.00; Ru 2.11 -0.94 11.13; Ru -2.11 -0.94 11.13; Al 2.11 1.64 11.14; Al -2.11 1.64 11.14; Ru 2.11 -2.58 -11.00; Ru -2.11 -2.58 -11.00; Ru 2.11 2.59 -11.00; Ru -2.11 2.59 -11.00; Al 2.11 -3.53 11.14; Al -2.11 -3.53 11.14; Ru 0.00 -0.96 -12.26; Al 0.00 -0.06 12.32; Al 0.00 1.64 -12.36; Ru 0.00 2.52 12.33; Ru 0.00 -2.65 12.33; Al 6.33 0.02 -11.00; Al -6.33 0.03 -11.00; Ru 6.33 -0.94 11.13; Ru -6.33 -0.94 11.13; Al 0.00 -3.52 -12.36; Ru 0.00 4.21 -12.26; Ru 4.22 -0.96 -12.26; Ru -4.22 -0.96 -12.26; Al 4.22 -0.06 12.32; Al -4.22 -0.06 12.32; Al 4.22 1.64 -12.36; Al -4.22 1.64 -12.36; Ru 4.22 2.52 12.33; Ru -4.22 2.52 12.33; Al 0.00 5.11 12.32; Ru 2.11 0.75 -13.46; Ru -2.11 0.75 -13.46; Al 2.11 -1.83 -13.52; Al -2.11 -1.83 -13.52; Al 2.11 3.34 -13.52; Al -2.11 3.34 -13.52; Ru 6.33 0.75 -13.46; Ru -6.33 0.75 -13.46"}, "notes_on_the_results": {"doubts": ["In r²SCAN, at the boundary, the cell without the guest is magnetic, which may be an artefact."]}, "run_times": ["relaxations with the learned potential PET-MAD, which propose the guest's sites, 3 runs (128 to 176 atoms): 38 to 150 s each on 16 vCPUs (AMD EPYC, Intel Xeon).", "r²SCAN relaxation, 7 runs (128 to 176 atoms): 93 to 243 s each on 8 vCPUs (AMD EPYC).", "r²SCAN single point, with a search for lower electronic states, in the DFT code (128 atoms): 162 s on 16 vCPUs (AMD EPYC).", "r²SCAN single point, with a search for lower electronic states, in the DFT code, 8 runs (128 to 176 atoms): 28 to 133 s each on one H200.", "PBEsol stresses of the perfect crystal, for its lattice, in the DFT code (2 atoms): 5 s on 16 vCPUs (AMD EPYC).", "PBEsol single point, with a search for lower electronic states, in the DFT code (128 atoms): 84 s on 16 vCPUs (AMD EPYC).", "PBEsol single point, with a search for lower electronic states, in the DFT code, 6 runs (128 to 176 atoms): 17 to 53 s each on one H200.", "RPBE stresses of the perfect crystal, for its lattice, in the DFT code (2 atoms): 5 s on 16 vCPUs (AMD EPYC).", "RPBE single point, with a search for lower electronic states, in the DFT code (128 atoms): 141 s on 16 vCPUs (AMD EPYC).", "RPBE single point, with a search for lower electronic states, in the DFT code, 2 runs (128 to 176 atoms): 21 to 40 s each on one H100.", "RPBE single point, with a search for lower electronic states, in the DFT code, 4 runs (176 atoms): 22 to 89 s each on one H200.", "r²SCAN relaxation, 5 runs (176 atoms): 25 to 33 s each on one H200."]}